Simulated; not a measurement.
{"formula": "Ag5Zn2Sn", "space_group": "Immm", "property": "electric field gradients and quadrupole couplings", "method": {"name": "r²SCAN", "program": "dft", "known_error": "In our tests on 74 crystals, 83 quadrupole couplings of various elements lay typically 10% from the measured ones, and within 25% four times in five, though small ones can be far off."}, "notes": ["The gradients are for atoms at rest. Vzz is the tensor's principal value of largest size. A coupling is the size of eQVzz/h, for the isotope's tabulated quadrupole moment Q (Stone, IAEA, INDC(NDS)-0833, 2021). A site's number counts its element's sites in the structure's order.", "Spin–orbit coupling is left out, which can move the gradients at and beside Sn. In our tests it moved some heavy elements' by next to nothing, and Bi's in Bi₂Se₃ by over half.", "The remaining notes are on the crystal's structure and ground state.", "r²SCAN puts grey tin, the reference for Sn, about 0.1 eV per atom too far below white tin, the metal (against the real difference in Mehl et al., arXiv:2010.07168). So a metal's formation energy can be about 0.1 eV too high for each Sn atom, as our fit to measured intermetallics also finds, with a wide scatter. That changes its energy above the hull only where elemental Sn is a competing phase."], "caution": "Some of these results are doubtful; see the notes after them.", "structure": {"cell": {"a": 2.987, "b": 8.761, "c": 10.819}, "sites": [["Ag", "2a", 0, 0, 0], ["Ag", "8l", 0, 0.2701, 0.3645], ["Zn", "4i", 0, 0, 0.2443], ["Sn", "2d", 0.5, 0, 0.5]], "relaxed_in": "r²SCAN", "starting_structure": "a calculated one from the Alexandria database"}, "values": {"sites": {"Ag1": {"Vzz_1e21_V_per_m2": -0.91, "asymmetry": 0.96}, "Ag2": {"Vzz_1e21_V_per_m2": 3.04, "asymmetry": 0.68}, "Zn": {"Vzz_1e21_V_per_m2": 3.39, "asymmetry": 0.96, "Vzz_axis": "along a", "isotope": "67Zn", "quadrupole_coupling_size_MHz": 10.0, "highest_NQR_line_MHz": 2.67}, "Sn": {"Vzz_1e21_V_per_m2": 2.37, "asymmetry": 0.14}}}, "ground_state": {"method": "r²SCAN", "program": "dft", "energy_above_hull_meV_per_atom": 72, "magnetic_order": "none"}, "notes_on_the_results": {"notes": ["At Ag1, Ag2 and Sn, a coarser mesh of k-points may change the gradient by up to a quarter, or by 0.04 × 10²¹ V/m² where it is small.", "Where the asymmetry is near 1, Vzz's sign and axis say little."]}, "run_times": {"this_property": ["r²SCAN single point with electric field gradients, 2 runs (8 atoms): 13 s (1,500 k-points) and 24 s (3,000 k-points) on 16 vCPUs (AMD EPYC)."]}}